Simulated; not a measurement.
{"material": "amorphous SiO₂/largely crystalline HfO₂ with an oxide layer of Al", "family": "dipole layers between amorphous silica and largely crystalline hafnia", "design": {"dopant": "Al", "codopant": null, "share": 50}, "added_cations_1e14_per_cm2": {"Al": 7.26}, "method": "Learned potentials made this structure. NEP89 quenched the two films, and PET-MAD relaxed them, and then, with every mass set to 25 u, melted the middle of the stack at 5000 K, held it at 3200 K for 4.5 ps, cooled it to 1400 K in 9 ps and then to 100 K, and relaxed it. r²SCAN at 500 eV (PAW, Γ point, dipole correction) then relaxed it for up to 12 steps, towards 0.12 eV/Å. Atoms tagged 0 stayed where the potentials put them, and those tagged 2 moved as one body. The undoped stacks' and crystalline oxides' values were calculated beforehand in the DFT code, with the same PAW files. A threshold shift is the vacuum step of a blank, which is the same stack with a layer of HfO₂, less this stack's.", "check_against_measurements": "This method missed its check: for six elements, differences between mean shifts were 0.32 V off, where 0.25 was allowed and predicting no change gives 0.44. That supports a large change's direction, and not its size. The other quantities are unchecked. Measured with Al alone, in other stacks: +40 mV for each 10¹⁴/cm² (Suarez-Segovia et al., IEEE Electron Device Letters), and +0.12 V for 0.56 nm of its oxide (Zheng et al., IEEE Transactions on Electron Devices, 2022).", "limits": "There is no silicon channel, gate metal or fixed charge, and the layer was put at the interface by hand. The potentials have no explicit long-range electrostatics. PET-MAD's energies favour large dipoles more than r²SCAN's do, so it probably exaggerates differences between layers. The slab's free faces can set its gap. The melt's height is fixed by an assumed volume for each oxide, which the added thickness mostly repeats.", "note": "This is one small glass. Its step scatters from glass to glass by 0.6 to 1.2 V, depending on the layer, so only the mean of many is a prediction. A state's shares are as the DFT code divides it among the atoms, and another division would give other shares.", "zero_of_the_shifts": "The blank only adds HfO₂ to HfO₂, which should shift nothing, yet its vacuum step lies 0.26 ± 0.05 V from that of the stack with no layer, for an unknown cause. So the zero of these shifts is unsure by about that much, and those from the blank were mostly more negative than the measured ones.", "threshold_shift_of_all_cells_V": {"mean": 0.183, "standard_error": 0.08, "cells": 128, "mean_from_the_stack_with_no_layer": 0.448}, "r2SCAN": {"vacuum_step_hafnia_less_silica_eV": -2.236, "slab_gap_eV": 4.198, "highest_filled_state_shares": {"O": 0.96, "Si": 0.02, "Hf": 0.01, "Al": 0.02}, "lowest_empty_state_shares": {"O": 0.4, "Si": 0.0, "Hf": 0.6, "Al": 0.0}, "threshold_shift_V": 0.291, "largest_force_left_eV_per_angstrom": 0.116, "dopants": {"Al": {"effective_coordination_number": 3.93, "oxygen_bond_angstrom": 1.773, "share_of_its_oxygens_on_Si": 0.42, "share_of_its_oxygens_on_Hf": 0.46}}, "Si_O_Si_bridges": 43, "oxygens_on_one_Si": 10, "O_O_bonds": 0}, "structure_from_the_learned_potentials": {"cell_angstrom": [10.5, 10.5, 29.0], "elements": "O O O O O Si Si O Si Si Si Si O O O O O O Si O O O Si O Si Si O Si Si O O O O O O Si O O O O Si O O O O Si Si Si O O O Si Si Si O O O O O O O Si O O O Si O O Si Si O O Hf Hf O Hf Hf O Hf O O O O O Hf O O O O Hf O O Hf Hf Hf Hf Hf O Hf O O Hf Hf O O O O O O O O Hf O O Hf O Hf O O O O O Hf O O Hf O O O O O Hf O O O O Hf O Hf O O O Hf O Al Al O O O O Al Al Al O O O O Al O Al Al O O O", "tags": "11100010101011010011110001001100010111001110101101010011110111000111000021212112221112111112212111112221211122222222222121111112212221112112122211111111111111111111", "positions_angstrom": [[7.832, 0.338, 10.697], [1.456, 7.698, 10.237], [0.057, 8.339, 12.757], [3.056, 2.138, 5.61], [9.836, 2.84, 7.903], [6.588, 8.017, 8.86], [9.56, 7.073, 12.475], [6.633, 6.939, 7.656], [2.895, 8.23, 9.714], [5.746, 5.693, 7.168], [4.507, 2.424, 11.405], [9.728, 3.36, 6.349], [9.92, 9.368, 10.449], [7.086, 8.242, 14.904], [7.892, 8.933, 8.705], [1.469, 2.712, 12.138], [4.562, 0.267, 6.778], [6.863, 2.815, 7.843], [6.727, 6.81, 11.771], [1.944, 5.078, 10.836], [8.081, 2.409, 12.392], [6.434, 7.227, 10.237], [1.737, 2.535, 6.444], [1.404, 1.349, 7.52], [3.181, 6.99, 7.023], [0.891, 6.173, 10.294], [0.522, 5.616, 8.852], [4.098, 9.515, 7.644], [0.071, 9.703, 11.899], [4.406, 9.598, 13.303], [2.936, 9.624, 8.796], [5.341, 8.984, 8.533], [10.031, 4.957, 6.474], [1.504, 10.452, 11.779], [1.696, 6.51, 6.622], [1.738, 1.441, 11.157], [3.792, 8.372, 11.038], [2.929, 7.404, 13.412], [3.284, 7.019, 8.658], [5.412, 4.876, 8.529], [7.361, 9.8, 15.024], [0.643, 1.637, 9.979], [7.011, 5.224, 11.958], [1.871, 3.975, 7.212], [3.305, 1.526, 10.755], [6.883, 3.196, 6.248], [2.605, 6.077, 14.318], [2.266, 4.139, 12.107], [3.531, 8.483, 6.521], [1.838, 4.979, 13.387], [0.426, 2.668, 5.488], [4.125, 8.176, 12.628], [5.512, 3.273, 8.643], [0.095, 1.511, 8.476], [10.051, 6.228, 11.179], [8.069, 7.635, 12.173], [1.487, 6.345, 15.484], [9.549, 6.083, 13.715], [6.562, 4.777, 6.119], [5.256, 1.716, 12.635], [7.222, 0.04, 13.426], [8.734, 10.016, 9.561], [9.449, 0.382, 8.378], [4.343, 6.039, 6.443], [8.344, 2.953, 5.641], [8.161, 0.818, 12.239], [5.523, 2.793, 10.187], [5.451, 7.222, 12.659], [0.892, 5.282, 7.314], [4.426, 1.811, 6.401], [4.299, 2.592, 7.824], [5.72, 2.302, 5.553], [7.415, 1.842, 23.082], [0.46, 2.798, 19.462], [2.162, 0.698, 23.501], [0.335, 8.183, 19.361], [3.914, 1.849, 23.081], [5.69, 9.53, 19.758], [9.372, 0.458, 17.518], [2.159, 5.952, 23.509], [0.412, 3.102, 21.503], [9.162, 8.392, 23.451], [5.561, 6.962, 19.717], [0.502, 9.564, 17.815], [3.958, 2.789, 19.415], [5.667, 0.698, 23.505], [3.854, 6.636, 17.891], [7.38, 6.42, 18.215], [3.794, 1.475, 17.54], [7.478, 2.649, 19.29], [0.711, 1.574, 17.635], [0.41, 5.627, 21.695], [3.91, 7.102, 23.079], [2.191, 0.204, 18.225], [9.163, 9.76, 21.972], [5.533, 5.547, 18.227], [7.395, 8.099, 19.425], [5.691, 4.158, 19.748], [9.246, 5.555, 18.214], [9.206, 6.956, 19.69], [9.16, 5.95, 23.512], [0.411, 1.845, 23.082], [5.663, 9.763, 21.976], [5.606, 1.647, 19.371], [5.662, 5.954, 23.508], [2.144, 9.515, 19.859], [6.811, 8.778, 17.547], [2.211, 4.27, 19.866], [7.414, 0.377, 21.684], [5.661, 3.14, 23.456], [9.163, 3.137, 23.464], [2.161, 9.766, 21.973], [2.159, 8.393, 23.445], [0.411, 8.353, 21.492], [7.413, 7.099, 23.081], [0.411, 0.38, 21.686], [9.162, 4.509, 21.99], [7.421, 3.1, 21.503], [5.658, 8.394, 23.451], [2.231, 1.676, 19.668], [3.913, 8.354, 21.493], [0.47, 6.643, 17.968], [2.149, 5.581, 18.277], [2.157, 7.013, 19.707], [9.831, 4.418, 15.801], [5.639, 0.064, 17.879], [3.811, 9.456, 17.847], [7.417, 8.349, 21.495], [3.911, 5.626, 21.696], [6.109, 5.888, 16.251], [3.915, 0.38, 21.689], [5.662, 4.514, 21.987], [2.164, 3.139, 23.456], [3.804, 4.093, 17.804], [9.165, 4.19, 19.829], [0.527, 4.115, 17.934], [0.41, 7.101, 23.078], [8.973, 6.758, 16.39], [3.894, 8.106, 19.396], [9.161, 0.693, 23.502], [9.06, 9.454, 19.643], [7.414, 5.626, 21.695], [2.159, 4.512, 21.985], [3.914, 3.102, 21.499], [5.404, 0.401, 13.75], [3.587, 2.89, 16.395], [9.634, 0.31, 12.629], [8.701, 10.097, 15.833], [7.237, 4.07, 14.588], [5.062, 3.061, 15.569], [10.221, 6.087, 15.31], [5.498, 4.671, 15.123], [7.601, 3.95, 12.891], [2.01, 3.009, 15.759], [7.678, 3.874, 17.625], [7.426, 1.033, 17.892], [5.971, 0.128, 15.508], [0.42, 3.031, 16.398], [9.291, 1.684, 19.359], [7.273, 7.298, 16.375], [8.28, 3.526, 15.963], [3.853, 3.795, 11.997], [9.321, 2.11, 16.199], [3.988, 5.436, 14.778]]}, "structure_after_r2SCAN": {"cell_angstrom": [10.5, 10.5, 29.0], "elements": "O O O O O Si Si O Si Si Si Si O O O O O O Si O O O Si O Si Si O Si Si O O O O O O Si O O O O Si O O O O Si Si Si O O O Si Si Si O O O O O O O Si O O O Si O O Si Si O O Hf Hf O Hf Hf O Hf O O O O O Hf O O O O Hf O O Hf Hf Hf Hf Hf O Hf O O Hf Hf O O O O O O O O Hf O O Hf O Hf O O O O O Hf O O Hf O O O O O Hf O O O O Hf O Hf O O O Hf O Al Al O O O O Al Al Al O O O O Al O Al Al O O O", "tags": "11100010101011010011110001001100010111001110101101010011110111000111000021212112221112111112212111112221211122222222222121111112212221112112122211111111111111111111", "positions_angstrom": [[7.837, 0.374, 10.67], [1.457, 7.72, 10.228], [0.056, 8.387, 12.746], [3.056, 2.138, 5.61], [9.836, 2.84, 7.903], [6.588, 8.017, 8.86], [9.557, 7.131, 12.437], [6.633, 6.939, 7.656], [2.901, 8.235, 9.708], [5.746, 5.693, 7.168], [4.501, 2.46, 11.391], [9.728, 3.36, 6.349], [9.917, 9.39, 10.445], [7.157, 8.336, 14.844], [7.892, 8.933, 8.705], [1.465, 2.749, 12.132], [4.562, 0.267, 6.778], [6.863, 2.815, 7.843], [6.736, 6.851, 11.76], [1.933, 5.117, 10.849], [8.122, 2.472, 12.348], [6.421, 7.246, 10.236], [1.737, 2.535, 6.444], [1.404, 1.349, 7.52], [3.181, 6.99, 7.023], [0.885, 6.201, 10.281], [0.522, 5.616, 8.852], [4.098, 9.515, 7.644], [0.077, 9.746, 11.883], [4.434, 9.614, 13.293], [2.936, 9.624, 8.796], [5.341, 8.984, 8.533], [10.031, 4.957, 6.474], [1.512, 10.489, 11.772], [1.696, 6.51, 6.622], [1.737, 1.478, 11.148], [3.802, 8.382, 11.028], [2.944, 7.434, 13.399], [3.284, 7.019, 8.658], [5.412, 4.876, 8.529], [7.405, 9.894, 14.973], [0.632, 1.66, 9.98], [7.046, 5.272, 11.931], [1.871, 3.975, 7.212], [3.298, 1.571, 10.736], [6.883, 3.196, 6.248], [2.643, 6.109, 14.303], [2.269, 4.171, 12.105], [3.531, 8.483, 6.521], [1.864, 5.004, 13.398], [0.426, 2.668, 5.488], [4.141, 8.196, 12.612], [5.512, 3.273, 8.643], [0.095, 1.511, 8.476], [10.032, 6.28, 11.144], [8.066, 7.7, 12.151], [1.534, 6.395, 15.477], [9.564, 6.132, 13.668], [6.562, 4.777, 6.119], [5.241, 1.754, 12.626], [7.236, 0.121, 13.384], [8.73, 10.024, 9.55], [9.449, 0.382, 8.378], [4.343, 6.039, 6.443], [8.344, 2.953, 5.641], [8.18, 0.879, 12.194], [5.534, 2.804, 10.188], [5.464, 7.239, 12.662], [0.892, 5.282, 7.314], [4.426, 1.811, 6.401], [4.299, 2.592, 7.824], [5.72, 2.302, 5.553], [7.465, 1.982, 23.004], [0.526, 2.941, 19.384], [2.212, 0.839, 23.423], [0.388, 8.322, 19.291], [3.964, 1.989, 23.003], [5.749, 9.665, 19.685], [9.432, 0.594, 17.45], [2.209, 6.092, 23.431], [0.462, 3.242, 21.424], [9.212, 8.532, 23.372], [5.608, 7.095, 19.651], [0.552, 9.705, 17.76], [4.011, 2.927, 19.34], [5.717, 0.839, 23.426], [3.9, 6.789, 17.815], [7.428, 6.553, 18.164], [3.857, 1.617, 17.481], [7.536, 2.78, 19.214], [0.776, 1.713, 17.573], [0.46, 5.768, 21.616], [3.96, 7.242, 23.001], [2.249, 0.345, 18.154], [9.213, 9.9, 21.894], [5.572, 5.692, 18.163], [7.445, 8.24, 19.357], [5.737, 4.298, 19.67], [9.29, 5.693, 18.164], [9.253, 7.1, 19.632], [9.21, 6.09, 23.434], [0.461, 1.985, 23.004], [5.713, 9.904, 21.898], [5.657, 1.786, 19.306], [5.712, 6.095, 23.43], [2.197, 9.655, 19.781], [6.859, 8.897, 17.472], [2.252, 4.414, 19.786], [7.464, 0.517, 21.606], [5.711, 3.281, 23.378], [9.213, 3.277, 23.386], [2.211, 9.906, 21.894], [2.209, 8.534, 23.367], [0.461, 8.494, 21.414], [7.463, 7.24, 23.003], [0.461, 0.521, 21.608], [9.212, 4.65, 21.911], [7.471, 3.24, 21.425], [5.708, 8.535, 23.373], [2.292, 1.807, 19.605], [3.963, 8.494, 21.414], [0.509, 6.791, 17.912], [2.193, 5.731, 18.189], [2.208, 7.153, 19.633], [9.905, 4.497, 15.702], [5.692, 0.211, 17.805], [3.871, 9.605, 17.792], [7.467, 8.489, 21.416], [3.961, 5.767, 21.618], [6.167, 6.01, 16.188], [3.965, 0.52, 21.61], [5.712, 4.655, 21.908], [2.214, 3.28, 23.378], [3.84, 4.233, 17.732], [9.222, 4.327, 19.764], [0.577, 4.248, 17.848], [0.46, 7.242, 23.0], [9.021, 6.837, 16.323], [3.945, 8.244, 19.316], [9.211, 0.834, 23.424], [9.107, 9.597, 19.588], [7.464, 5.766, 21.617], [2.209, 4.653, 21.907], [3.964, 3.242, 21.421], [5.416, 0.436, 13.712], [3.656, 3.024, 16.328], [9.642, 0.361, 12.602], [8.739, 10.217, 15.776], [7.305, 4.163, 14.536], [5.17, 3.167, 15.57], [10.266, 6.16, 15.243], [5.577, 4.767, 15.078], [7.659, 4.012, 12.844], [2.085, 3.088, 15.684], [7.764, 4.001, 17.553], [7.484, 1.165, 17.834], [6.004, 0.203, 15.465], [0.496, 3.142, 16.32], [9.351, 1.828, 19.282], [7.33, 7.41, 16.32], [8.355, 3.629, 15.898], [3.853, 3.83, 11.984], [9.39, 2.216, 16.138], [4.028, 5.478, 14.772]]}, "run_times": ["melt and quench of 2 cells with the learned potential PET-MAD, 64 runs (164 atoms): 2,243 to 5,578 s each on 4 vCPUs (AMD EPYC, Intel Xeon).", "r²SCAN relaxation, 128 runs (164 atoms): 92 to 671 s each on 16 vCPUs (AMD EPYC, Intel Xeon).", "HSE06 single point, 4 runs (164 atoms): 344 to 856 s each on 16 vCPUs (AMD EPYC, Intel Xeon)."]}